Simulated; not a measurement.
{"formula": "HfTaMnFe", "space_group": "F-43m", "property": "Bader charges", "method": {"name": "r²SCAN, with Bader's analysis of the density", "program": "our DFT code", "known_error": "In our tests on over 100 crystals, our DFT code's and VASP's mean charges of an element differed by 0.01 e in the median, and by about 0.3 e at most, in perchlorates, where our DFT code's match a calculation with all the electrons."}, "notes": ["A Bader charge is not an oxidation state: in a salt it's usually smaller, and in an alloy it also counts how the atoms share the space.", "Our own script averages the atoms' charges, and gives any maximum of the density on a bond between two like atoms of a non-metal or metalloid to those atoms.", "Electrons between the atoms, as in an electride, count as an atom's unless the density has a maximum there.", "The values leave out spin–orbit coupling.", "The remaining notes are on the crystal's structure and ground state.", "r²SCAN puts the magnetic metals Cr, Fe and Co too low in energy beside many of their compounds, so one that has been made can seem unstable, most of all where that element is among its competing phases."], "values": {"mean_charges_e": {"Hf": 1.37, "Ta": 0.66, "Mn": -0.86, "Fe": -1.17}, "mean_basin_volumes_Å3": {"Hf": 12.8, "Ta": 15.5, "Mn": 14.8, "Fe": 15.5}}, "structure": {"cell": {"a": 6.162}, "sites": [["Hf", "4a", 0, 0, 0], ["Ta", "4b", 0.5, 0.5, 0.5], ["Mn", "4c", 0.25, 0.25, 0.25], ["Fe", "4d", 0.75, 0.75, 0.75]], "relaxed_in": "r²SCAN", "starting_structure": "a calculated one from the Alexandria database"}, "ground_state": {"method": "r²SCAN", "program": "our DFT code", "energy_above_hull_meV_per_atom": 95, "magnetic_order": "none"}, "notes_on_the_results": {"notes": ["The remaining notes are on the crystal's structure and ground state.", "Spin–orbit coupling takes the ground state's density of states at the Fermi level from 0.21 to 0.13 per eV per atom."]}, "run_times": {"this_property": ["Our DFT code, r²SCAN single point with Bader charges (4 atoms, 15×15×15 k-mesh): 34 s on 4 vCPUs (Intel Xeon)."]}}